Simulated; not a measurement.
{"formula": "BiW2O2Cl8", "space_group": "P-1", "property": "magnetic ground state among collinear orders", "method": {"name": "r²SCAN+U+rVV10 (U = 3 eV on W)", "program": "dft", "known_error": "On oxides and halides with a U in our tests, it told rightly whether a magnet has a net moment or is an antiferromagnet in 158 of 184, missed measured ordered moments by 0.3 μB on average, and gave an order to 10 of 11 that really have none. Its competing phases and elements may have used any of our builds. Put on one zero, their energies agreed within 0.13 meV per atom in nine of ten, but about one magnetic run in fifty ended in another state."}, "notes": ["The moments are spins alone, and a site's is that within a sphere whose radius is about 0.4 of its atom's shortest bond. That holds only a third to three quarters of a 4d or 5d ion's spin.", "A label such as W1 counts that element's sites, in the structure's order.", "The values with spin–orbit coupling rest on a further run, with no atom moved and the spins started along c. All the others leave it out.", "The magnetic orders were compared without spin–orbit coupling, which is strong on W, and can change which is lowest."], "caution": "Some of these results are doubtful; see the notes after them.", "structure": {"cell": {"a": 7.562, "b": 8.22, "c": 10.463, "alpha": 94.67, "beta": 79.5, "gamma": 88.83}, "sites": [["Bi", "2i", 0.1363, 0.3235, 0.0741], ["W", "2i", 0.2163, 0.8864, 0.6425], ["W", "2i", 0.2847, 0.1008, 0.3565], ["O", "2i", 0.0248, 0.1031, 0.3681], ["O", "2i", 0.4617, 0.8941, 0.6359], ["Cl", "2i", 0.0924, 0.6406, 0.1043], ["Cl", "2i", 0.1524, 0.9667, 0.8672], ["Cl", "2i", 0.2051, 0.6119, 0.6877], ["Cl", "2i", 0.2248, 0.1827, 0.592], ["Cl", "2i", 0.2884, 0.3817, 0.2988], ["Cl", "2i", 0.2817, 0.8102, 0.4049], ["Cl", "2i", 0.3316, 0.0188, 0.1341], ["Cl", "2i", 0.4006, 0.347, 0.9037]], "relaxed_in": "r²SCAN+U+rVV10 (U = 3 eV on W)", "starting_structure": "a calculated one from the Alexandria database"}, "values": {"magnetic_order": "antiferromagnetic", "kind_of_order_is_decided_in_this_method": true, "net_moment_μB_per_formula_unit": 0.0, "site_moments_μB": {"W1": [0.47, -0.47], "W2": [0.8, -0.8], "O1": [0.06, -0.06], "O2": [0.07, -0.07], "Cl3": [0.04, -0.04]}, "with_spin_orbit": {"sizes_of_spin_moments_μB": {"W": {"from": 0.46, "to": 0.78}}}, "without_it_on_the_same_k_points": {"sizes_of_spin_moments_μB": {"W": {"from": 0.47, "to": 0.8}}}, "list_of_orders": [{"order": "spins opposed in none of the W1–W2 pairs at 3.67 Å, none at 3.78 Å, all at 6.79 Å and all of the W2–W2 pairs at 7.59 Å", "energy_meV_per_magnetic_atom": -0.1}, {"order": "spins opposed in none of the W1–W2 pairs at 3.67 Å, none at 3.78 Å, none at 6.79 Å and all of the W2–W2 pairs at 7.59 Å", "energy_meV_per_magnetic_atom": -0.1}, {"order": "spins opposed in none of the W1–W2 pairs at 3.67 Å, none at 3.78 Å, all at 6.79 Å and none of the W2–W2 pairs at 7.59 Å", "energy_meV_per_magnetic_atom": -0.1}, {"order": "parallel spins", "energy_meV_per_magnetic_atom": 0}, {"order": "the ground state's order (spins opposed in all of the W1–W2 pairs at 3.67 Å, none at 3.78 Å, all at 6.79 Å and all of the W2–W2 pairs at 7.59 Å)", "energy_meV_per_magnetic_atom": 3.0}, {"order": "spins opposed in none of the W1–W2 pairs at 3.67 Å, all at 3.78 Å, none at 6.79 Å and none of the W2–W2 pairs at 7.59 Å", "energy_meV_per_magnetic_atom": 39}]}, "ground_state": {"method": "r²SCAN+U+rVV10", "program": "dft", "energy_above_hull_meV_per_atom": 22}, "notes_on_the_results": {"notes": ["By their coarse meshes of k-points, the list's energies can be several meV off.", "Spins are opposed in all of the W1–W2 pairs at 3.56 Å and in none at 3.78 Å. The spins form alternating (0 1 −1) layers, 3.3 Å apart. The pairs that O bridges at over 140° are W–O–W at 3.78 Å (173 to 175°), all parallel.", "This is the lowest state found from 40 collinear starts. The list's distances and energies, per W, are from rougher runs with fewer k-points, on the structure relaxed from parallel spins. With the two compared states relaxed and with the full k-points, this state lies 4.7 meV per W below parallel spins. The order that is lowest in the list has no final run to set against this one, so the pattern of the opposed spins is in doubt. The list leaves out further states, from +3.1 up.", "The electrons with a U may settle in several states, and this is the lowest that a search found in this cell.", "A U works against bonds between atoms of Mo or W, and favours moments in their place. In our tests the U stretched the Mo–Mo pairs of four halides 0.6 to 0.7 Å beyond their measured lengths, which r²SCAN alone missed by 0.2 to 0.3. It stretched two other crystals' by 0.2, and left several as they were. In this crystal, atoms of Mo or W have moments, and their polyhedra share edges or faces. Not all such neighbours really bond. But if these do, their moments, their couplings and the gap may be false, and a form with shorter bonds may be more stable. An oxide may also seem much more stable than it is: of 36 with such moments, the U lowered the energy above the hull in 28, and by over 100 meV per atom in 11.", "The gap in r²SCAN+U+rVV10 may be too narrow, but a U on Mo or W can also open a gap in a crystal that is really a metal."]}}